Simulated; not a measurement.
{"formula": "Ba2MnSbO6", "space_group": "I4/mmm", "property": "magnetic ordering temperature, exchange couplings and magnons", "method": {"name": "r²SCAN+U (U = 1.7 eV on Mn) fit to collinear orders' energies, with a classical Monte Carlo", "program": "The DFT code and UppASD 6.0.2", "known_error": "On oxides and fluorides with a U it was mostly too low, and came within a quarter of the measured ordering temperature for 7 of 9 in our first test but only 1 of 11 in a second, where it gave 0.1 to 2 times the measured one, and it was far too high for a ferromagnetic iodide."}, "notes": ["The couplings are from the energies of collinear orders, with the relaxed crystal held. 14 runs were made, in cells of up to 40 atoms. The k-meshes have 32 to 72 points.", "The Curie–Weiss temperature is much rougher than an ordering temperature, and can have the wrong sign where couplings compete.", "A coupling's neighbours are the number of such pairs that an atom of its first site has, on average.", "With the same couplings, quantum spins S would have mean-field and Curie–Weiss temperatures (S + 1)/S times as large as these classical ones.", "With a U the couplings and magnons may still be too strong. Classical spins order too low, which can hide that in the temperature.", "The values leave out spin–orbit coupling.", "The remaining notes are on the crystal's structure and ground state.", "In our tests on oxides, the gap in r²SCAN with a U missed measured ones by 0.5 eV on average, and was about as often too wide as too narrow.", "r²SCAN+U can choose the wrong magnetic order, or give one to a crystal that really has none."], "caution": "Some of these results are doubtful; see the notes after them.", "structure": {"cell": {"a": 5.624, "c": 8.525}, "sites": [["Ba", "4d", 0, 0.5, 0.25], ["Mn", "2a", 0, 0, 0], ["Sb", "2b", 0, 0, 0.5], ["O", "4e", 0, 0, 0.271], ["O", "8h", 0.2454, 0.2454, 0]], "relaxed_in": "r²SCAN+U (U = 1.7 eV on Mn)", "starting_structure": "a calculated one from the Open Quantum Materials Database"}, "values": {"curie_temperature_K": 90, "mean_field_temperature_K": 116, "curie_weiss_temperature_K": 116, "model_keeps_the_order": true, "magnon_bandwidth_meV": 30, "spin_wave_stiffness_meV_Å2": 78, "exchange_stiffness_pJ_per_m": 0.93, "mean_spins_with_what_they_induce_μB": {"Mn": 4.0}, "chief_couplings": [{"pair": "Mn–Mn", "distance_Å": 5.83, "neighbours": 8, "J_meV": 3.75}]}, "ground_state": {"method": "r²SCAN+U", "program": "dft", "energy_above_hull_meV_per_atom": 0, "magnetic_order": "ferromagnetic"}, "notes_on_the_results": {"notes": ["They are fitted to E = −Σ J e·e over pairs of unit vectors, so a positive J favours parallel spins. There are 4 couplings, out to 8.5 Å, which take in those of longer bonds. Of the couplings, 3 are too small to tell from none, and taken as none. The fit misses the energies by 0.91 meV per spin, where those energies span 32 meV per spin. So large a misfit could hide weak couplings that matter, so the results are rough.", "All of one atom's couplings add up to: Mn +30.0 meV.", "In the model this order is stable against every small turn, so no spiral, canting or other order lies lower.", "The magnons are from linear spin-wave theory without anisotropy. Their stiffness is the geometric mean of three principal values that run from 59 to 140 meV Å².", "The remaining notes are on the crystal's structure and ground state.", "The gap depends on the magnetic order: on the k-points of the final runs in r²SCAN+U, an order with opposed spins at +13.3 meV per Mn has a gap about 1.0 eV wider than the given order's."]}, "run_times": {"this_property": ["r²SCAN+U single point, 10 runs (spin-polarised): from 9 s (20 atoms, 64 k-points) to 26 s (40 atoms, 32 k-points) on 16 vCPUs (AMD EPYC), summing to 2.9 min.", "r²SCAN+U single point, 4 runs (20 atoms, spin-polarised): from 24 s (64 k-points) to 30 s (72 k-points) on 4 vCPUs (AMD EPYC), summing to 1.8 min.", "UppASD, classical Heisenberg Monte Carlo temperature scan with the model's ground state and spin waves (1 spin and 4 couplings per cell, supercells of some thousands of spins): 29 s on 16 vCPUs (AMD EPYC).", "Together these used 61 vCPU-minutes."]}}